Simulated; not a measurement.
{"formula": "Zr2Au6In", "space_group": "C2/m", "property": "optical response and colour of a metal", "method": {"name": "r²SCAN", "program": "dft", "known_error": "In our tests on 21 metals, its reflectance near 633 nm missed the measured one by 4 percentage points in the median, but by 19 to 28 in copper, TiN and AuAl₂, and in an earlier test by 38 in VN."}, "notes": ["The spectrum is that of independent particles, without local fields or spin–orbit coupling. The free electrons' damping isn't calculated, but taken as 0.1 eV. The transitions between bands are smeared by 0.1 eV, and their lifetimes, which would smooth peaks and dips, are left out.", "A reflectance is a flat surface's at normal incidence, and the colour is that of its mirror reflection in daylight. They and ε are means over polarisations. The film is free-standing and has that mean ε, and the sunlight is AM1.5G. The sphere is far smaller than the wavelength, and a value for a range is a mean over photon energy.", "r²SCAN puts the filled d bands of Au too high, so any transitions from them begin too low, in a true metal by some tenths of an eV.", "The lowest plasmon is taken as the first energy at which ε₁ rises through zero with an ε₂ under 2, or under 5 if that zero is sharp. The strongest peak of energy loss can lie far higher. Over 8 eV ε₁ often grazes zero, so the plasmon can be many eV wide, and another zero could have counted. Its energy hasn't been tested against measurement."], "structure": {"cell": {"a": 5.048, "b": 15.398, "c": 5.014, "beta": 119.56}, "sites": [["Zr", "4g", 0, 0.1623, 0], ["Au", "4i", 0.3365, 0, 0.1717], ["Au", "8j", 0.1631, 0.3316, 0.3297], ["In", "2c", 0, 0, 0.5]], "relaxed_in": "r²SCAN", "starting_structure": "a calculated one from the Alexandria database"}, "values": {"unscreened_plasma_energy_of_free_electrons_eV": 3.61, "least_unscreened_plasma_energy_over_polarisations_eV": 3.2, "polarisation_of_plasmon_and_onset": "in the direction in which the crystal conducts best", "lowest_plasmon_eV": 11.71, "interband_onset_eV": null, "reflectance_percent": {"450 nm": 52, "550 nm": 55, "633 nm": 53, "650 nm": 54}, "permittivity_at_633_nm": {"ε1": 3.1, "ε2": 23}, "interband_ε2": {"0.5 eV": 48, "0.75 eV": 40, "1 eV": 32, "1.25 eV": 27, "1.5 eV": 28, "2 eV": 22, "3 eV": 15, "5 eV": 12}, "colour_CIELAB": {"L*": 78, "a*": -1, "b*": 2, "C*": 2}, "sunlight_absorbed_by_an_opaque_piece_percent": 44, "daylight_through_a_10_nm_film_percent": 20, "width_of_hyperbolic_range_eV": 0.0, "absorption_of_a_small_sphere_in_water_um2_per_um3": {"400 to 700 nm": 13, "700 to 1350 nm": 4.7}, "mean_interband_ε2_from_800_to_2500_nm": 34}, "ground_state": {"method": "r²SCAN", "program": "dft", "energy_above_hull_meV_per_atom": 32, "magnetic_order": "none"}, "notes_on_the_results": {"notes": ["The free electrons' plasma energy is 3.61 eV (4.1 along a, 3.4 along b and 3.2 perpendicular to the ab plane). The plasmon is given for light polarised in the direction in which the crystal conducts best. That polarisation's ε₁ first rises through zero at 1.24 eV, but with an ε₂ of 25 that is too damped to count as a plasmon. The lowest zero that is sharp, or has little loss, is the plasmon at 11.71 eV.", "Up to 8 eV, the mean ε₂ of the transitions between bands has a local peak of 12 at 5.1 eV. For light polarised in the direction in which the crystal conducts best, the ε₂ of the transitions between bands is already over 1 at 0.3 eV, the lowest energy that is looked at, so no onset is given. A clear window, in which it stays under 1 just above the plasmon, is looked for only where the plasmon lies under 5 eV.", "At 633 nm, depending on the polarisation, the reflectance runs from 51 to 56%, a contrast of 4 points by the unrounded values.", "The absorption of a small sphere of it in water has no strong, clear peak between 0.5 and 5 eV, but rises to 41 μm² per μm³ by 5 eV. The sphere's plasmon needs ε₁ near −3.5 and a small ε₂.", "From 2.90 eV to 4.28 eV, ε₁ is negative for one polarisation and positive for another, and that is the widest of several such stretches. But to count as hyperbolic it has to be larger in size than ε₂ in both, and no such range is 0.05 eV wide. Within that stretch it comes nearest at 4.10 eV, where ε is −1.3 + 8.9i along b and 1.5 + 9.9i nearly perpendicular to the bc plane."]}, "run_times": {"this_property": ["r²SCAN single point with independent-particle optics (9 atoms, 375 k-points, 137 bands, k·p interpolation between the k-points): 2.7 min on 4 vCPUs (AMD EPYC)."]}}